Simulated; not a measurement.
{"formula": "GeO2", "space_group": "P4_2/mnm", "property": "the elastic constants, and the bulk, shear and Young's moduli", "method": {"name": "small strains, starting from the crystal as relaxed in vdW-DF-cx", "program": "VASP 6.6.1", "run_in": "vdW-DF-cx", "as_run": ["VASP strained the relaxed crystal, in vdW-DF-cx."], "by_quantity": ["bulk modulus: vdW-DF-cx, Hill's mean"], "in_general": "The cell is strained slightly along each independent direction, its atoms are relaxed, and the elastic constants are read from the stresses, in the ground state's own method and magnetic order. The moduli are Hill's means for a dense polycrystal at 0 K. They say how a perfect crystal gives at first, and nothing of when it yields or breaks. Our DFT code, VASP or ABINIT gives the forces and stresses, and our own scripts fit the constants to them. Outside our DFT code they also relax the atoms, and they correct VASP's stress for its cutoff."}, "notes": ["VASP strained the relaxed crystal, in vdW-DF-cx."], "values": {"bulk_modulus_in_GPa": 229, "shear_modulus_in_GPa": 130, "Young's_modulus_in_GPa": 328}, "structure": {"cell": {"a": 4.428, "c": 2.889}, "sites": [["Ge", "2a", 0, 0, 0], ["O", "4f", 0.3061, 0.3061, 0]], "relaxed_in": "vdW-DF-cx", "starting_structure": "a measured one from the Crystallography Open Database"}, "notes_on_the_results": {"notes": ["Elastic constants in GPa (atoms relaxed under strains of about 1%, x along a and y in the plane of a and b): C₁₁ = 288, C₁₂ = 177, C₁₃ = 164, C₃₃ = 530, C₄₄ = 142, C₆₆ = 244.", "A polycrystal, by Hill's mean: bulk modulus 229 GPa, shear modulus 130 GPa, Young's modulus 328 GPa, Poisson's ratio 0.26."]}, "run_times": {"this_calculation": ["The learned potential PET-OMat, finite-difference Hessian to precondition DFT's relaxation, 5 runs (6 atoms): 7 to 12 s each on 4 vCPUs (AMD EPYC), summing to 48 s.", "VASP, vdW-DF-cx relaxation in a fixed cell for the elastic constants, 5 runs (6 atoms, 300 k-points): from 37 s (2 steps) to 3.1 min (4 steps) on 16 vCPUs, summing to 6.8 min.", "Together these used 1.9 vCPU-hours."]}}